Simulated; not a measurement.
{"formula": "Rb2CrSe2", "space_group": "Ibam", "property": "relaxed structure and formation energy", "method": {"name": "r²SCAN+rVV10", "program": "dft"}, "notes": ["A learned potential took the relaxation's first steps, and DFT finished it. No distortion of lower symmetry was looked for, except any that an order of spins or orbitals brings, so the crystal may be unstable against one.", "The hull is built from a list of measured and predicted phases of these elements, in the same method. Most of those were relaxed by a learned potential and then loosely by DFT, which in a few left the potential's cell as it was.", "In our tests the cohesive energies of 22 transition metals missed by 0.4 eV per atom on average, and a compound carries its elements' errors in proportion.", "The formation energy is relative to bcc Rb, antiferromagnetic bcc Cr and trigonal Se.", "Without a U, the gap in r²SCAN+rVV10 of a compound with moments on an open d shell can be several times too narrow.", "r²SCAN+rVV10 can choose the wrong magnetic order, or give one to a crystal that really has none."], "values": {"formation_energy_eV_per_atom": -1.068, "energy_above_hull_meV_per_atom": 35, "cohesive_energy_eV_per_atom": 3.23, "band_gap_eV": 0.76, "gap_is_direct": false, "least_direct_gap_eV": 0.83, "density_g_per_cm3": 3.94, "volume_Å3_per_atom": 32.1, "magnetic_order": "antiferromagnetic", "kind_of_order_is_decided_in_this_method": true, "net_moment_μB_per_formula_unit": 0.0, "dimensions_of_bonding": 3, "is_polar": false, "nearest_neighbours_Å": {"Cr–Se": 2.52, "Rb–Se": 3.44}, "neighbours": {"Rb": "6 Se at 3.44 to 3.82 Å and 2 Cr at 3.54 Å", "Cr": "4 Se at 2.52 Å [CrSe₄ tetrahedron, angles 99 to 127°]", "Se": "2 Cr at 2.52 Å (81° apart) and 6 Rb at 3.44 to 3.82 Å"}, "shortest_distances_of_other_pairs_Å": {"Cr–Cr": 3.28, "Rb–Rb": 3.96}, "lowest_mixture_of_other_formulas": [{"formula": "RbCrSe2", "space_group": "R-3m", "share_of_atoms": 0.533, "formation_energy_eV_per_atom": -1.104, "structure_is_by_analogy": true}, {"formula": "Rb2Se", "space_group": "Pnma", "share_of_atoms": 0.4, "formation_energy_eV_per_atom": -1.264, "structure_is_by_analogy": true}, {"formula": "Cr", "share_of_atoms": 0.067}], "energy_above_that_mixture_meV_per_atom": 27}, "structure": {"cell": {"a": 6.938, "b": 14.091, "c": 6.567}, "sites": [["Rb", "8j", 0.1594, 0.3539, 0], ["Cr", "4a", 0, 0, 0.25], ["Se", "8j", 0.1621, 0.1101, 0]], "relaxed_in": "r²SCAN+rVV10", "before_relaxation": {"source": "a calculated one from the Alexandria database", "space_group": "Ibam", "cell": {"a": 7.228, "b": 14.044, "c": 6.701}, "sites": [["Rb", "8j", 0.1653, 0.3538, 0], ["Cr", "4a", 0, 0, 0.25], ["Se", "8j", 0.1745, 0.1028, 0]]}}, "notes_on_the_results": {"notes": ["Through its 4 Se, Cr shares edges with 2 Cr. That count leaves out Rb.", "The crystal lies 35 meV per atom above another structure of this formula, one from our own calculations in space group Immm. That structure has a formation energy of −1.103 eV per atom and 30.0 Å³ per atom, and is listed with 5 atoms in its primitive cell. On its own mesh of k-points, that structure's gap is 1.5 eV in r²SCAN+rVV10 (a full calculation may find another magnetic order, and a gap that differs by about 1 eV).", "The Rb₂Se in the mixture lies 3 meV per atom below a measured form, which is in space group Fm-3m (COD 1535077).", "The band gap is indirect, from the zone-boundary point k = (0, 0.5, 0.5) to a point near k = (0.52, 0, 0). The least direct gap lies at the zone-boundary point k = (0, 0.5, 0.5). Here k is in the reciprocal axes of the conventional cell."], "on_the_method": {"known_error": "On compounds with a large volume per atom in our tests, it missed measured formation enthalpies by 0.06 eV per atom and volumes by 1.7% on average. Its competing phases and elements may have used any of our builds. Put on one zero, their energies agreed within 0.13 meV per atom in nine of ten, but about one magnetic run in fifty ended in another state."}}, "run_times": {"relaxation_and_ground_state": ["The learned potential PET-OMat, first guess at the structure, which DFT may not use (10 atoms): 6 s on 4 vCPUs (AMD EPYC).", "r²SCAN+rVV10 single point (10 atoms, 32 k-points, spin-polarised): 25 s on 4 vCPUs (Intel Xeon).", "r²SCAN+rVV10 single point, 11 runs (spin-polarised): from 7 s (10 atoms, 96 k-points, light settings) to 25 s (10 atoms, 300 k-points) on 16 vCPUs, summing to 3.0 min.", "r²SCAN+rVV10 relaxation, 2 runs (10 atoms, spin-polarised): 18 s (72 k-points, 6 steps) and 29 s (135 k-points, 5 steps) on 16 vCPUs (Intel Xeon).", "r²SCAN+rVV10 single point with band energies, 2 runs (10 atoms, 128 k-points, spin-polarised): 21 s (bands at 32 k-points) and 42 s (bands at 90 k-points) on 16 vCPUs (Intel Xeon).", "Together these used 80 vCPU-minutes."]}}